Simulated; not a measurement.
{"series": "Permittivity and gap: Ruddlesden–Popper Sr₅Ti₄O₁₃ with n times 1 Ba for Sr, in the lowest arrangement found, stress-free", "what_changes": "the share", "about": "These values are gathered from the members' own records, and the series may have further members that aren't given here. A pair of members is compared in the methods that have both. The methods disagree on it if two put it in opposite orders, each by more than any stated margin, and it's otherwise too close to tell if one is within that margin. Signs are counted likewise. A percentage is null where the mean size is within the margin. Agreement between methods doesn't show that they're right.", "quantities": [{"quantity": "1000 over the mean static permittivity", "methods_and_checks": [{"for": ["n = 0"], "about": "DFT in VASP at 0 K, in small ordered cells, from structures that the learned potential PET-MAD proposed. Each functional has its own relaxations. A ferroelectric cell's permittivity is that of one frozen domain. So a dopant or strain that makes it more polar can lower it here, and yet raise it at room temperature, by bringing the Curie point nearer. No such permittivity has a check against measurements. Of the checks against measurements that bear on such cells, r²SCAN+rVV10 passed 2 and missed 2, as the members' records say."}, {"for": ["n = 1 in 2 formula units, Sr₉BaTi₈O₂₆", "n = 2 in 2 formula units, Sr₈Ba₂Ti₈O₂₆", "n = 4 in 2 formula units, Sr₆Ba₄Ti₈O₂₆"], "about": "DFT in VASP at 0 K, in small ordered cells, from structures that the learned potential PET-MAD proposed. Each functional has its own relaxations. A ferroelectric cell's permittivity is that of one frozen domain. So a dopant or strain that makes it more polar can lower it here, and yet raise it at room temperature, by bringing the Curie point nearer. No such permittivity has a check against measurements. Of the checks against measurements that bear on such cells, r²SCAN+rVV10 passed 2 and missed 3, as the members' records say. It missed the check of changes with doping and alloying. A doped cell is one arrangement in one shape of cell, either of which can decide the sign of a change."}]}, {"quantity": "the permittivity between fields of ±1 MV/cm along the most polarisable axis", "methods_and_checks": [{"for": ["n = 0"], "about": "DFT in VASP at 0 K, in small ordered cells, from structures that the learned potential PET-MAD proposed. Each functional has its own relaxations. Of the checks against measurements that bear on such cells, r²SCAN+rVV10 passed none and missed 1, as the members' records say."}, {"for": ["n = 1 in 2 formula units, Sr₉BaTi₈O₂₆", "n = 2 in 2 formula units, Sr₈Ba₂Ti₈O₂₆", "n = 4 in 2 formula units, Sr₆Ba₄Ti₈O₂₆"], "about": "DFT in VASP at 0 K, in small ordered cells, from structures that the learned potential PET-MAD proposed. Each functional has its own relaxations. Of the checks against measurements that bear on such cells, r²SCAN+rVV10 passed none and missed 1, as the members' records say. A doped cell is one arrangement in one shape of cell, either of which can decide the sign of a change."}], "agreement": {"margin": 5.3, "all methods": {"on_each_pair's_order": {"agree": 6, "disagree": 0}}, "LDA against r²SCAN+rVV10": {"on_each_pair's_order": {"agree": 6, "disagree": 0}, "mean_difference": -22.8, "mean_absolute_difference_as_percent_of_the_mean_size": 12.2}}}, {"quantity": "the gap, in eV", "methods_and_checks": [{"for": ["n = 0"], "about": "DFT in VASP at 0 K, in small ordered cells, from structures that the learned potential PET-MAD proposed. Each functional has its own relaxations, but for the hybrids and any G₀W₀, which are on the r²SCAN+rVV10 structures. Of the checks against measurements that bear on such cells, HSE06 passed 1 and missed none, as the members' records say."}, {"for": ["n = 1 in 2 formula units, Sr₉BaTi₈O₂₆", "n = 2 in 2 formula units, Sr₈Ba₂Ti₈O₂₆", "n = 4 in 2 formula units, Sr₆Ba₄Ti₈O₂₆"], "about": "DFT in VASP at 0 K, in small ordered cells, from structures that the learned potential PET-MAD proposed. Each functional has its own relaxations, but for the hybrids and any G₀W₀, which are on the r²SCAN+rVV10 structures. Of the checks against measurements that bear on such cells, HSE06 passed 1 and missed none, as the members' records say. A doped cell is one arrangement in one shape of cell, either of which can decide the sign of a change."}]}]}